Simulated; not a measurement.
{"formula": "Mg2FeO2(BO3)", "space_group": "Pbam", "property": "relaxed structure and formation energy", "method": {"name": "r²SCAN+U (U = 2.5 eV on Fe)", "program": "dft", "known_error": "On oxides and halides with a U in our tests, it missed measured formation enthalpies by 0.03 eV per atom and volumes by 1% on average. Its competing phases and elements may have used any of our builds. Put on one zero, their energies agreed within 0.13 meV per atom in nine of ten, but about one magnetic run in fifty ended in another state."}, "notes": ["A learned potential took the relaxation's first steps, and DFT finished it. No distortion of lower symmetry was looked for, except any that an order of spins or orbitals brings, so the crystal may be unstable against one.", "The hull is built from a list of measured and predicted phases of these elements, in the same method. Most of those were relaxed by a learned potential and then loosely by DFT, which in a few left the potential's cell as it was.", "The energies of the metals with a U, and of O₂, F₂ and Cl₂, each have a shift that is fitted to measured formation enthalpies.", "A label such as Mg1 counts that element's sites, in the structure's order.", "The formation energy is relative to hcp Mg, Fe's fitted energy, α-rhombohedral B and O₂'s fitted energy.", "Our list of phases has no other structure of this formula, so none was compared.", "The relaxed crystal is itself among the listed phases, one from the Materials Project.", "In our tests on oxides, the gap in r²SCAN with a U missed measured ones by 0.5 eV on average, and was about as often too wide as too narrow.", "r²SCAN+U can choose the wrong magnetic order, or give one to a crystal that really has none."], "structure": {"cell": {"a": 9.265, "b": 12.317, "c": 3.007}, "sites": [["Mg", "2a", 0, 0, 0], ["Mg", "2d", 0, 0.5, 0.5], ["Mg", "4g", 0.0019, 0.282, 0], ["Fe", "4h", 0.239, 0.1161, 0.5], ["B", "4h", 0.2261, 0.8601, 0.5], ["O", "4g", 0.107, 0.1432, 0], ["O", "4g", 0.1169, 0.5766, 0], ["O", "4h", 0.1257, 0.3576, 0.5], ["O", "4h", 0.1491, 0.7632, 0.5], ["O", "4h", 0.1491, 0.9566, 0.5]], "relaxed_in": "r²SCAN+U (U = 2.5 eV on Fe)", "before_relaxation": {"source": "a calculated one from the Materials Project", "space_group": "Pbam", "cell": {"a": 9.373, "b": 12.426, "c": 3.043}, "sites": [["Mg", "2a", 0, 0, 0], ["Mg", "2d", 0, 0.5, 0.5], ["Mg", "4g", 0.0008, 0.2817, 0], ["Fe", "4h", 0.2393, 0.1156, 0.5], ["B", "4h", 0.228, 0.8601, 0.5], ["O", "4g", 0.1076, 0.1432, 0], ["O", "4g", 0.1175, 0.5764, 0], ["O", "4h", 0.1246, 0.3579, 0.5], ["O", "4h", 0.1509, 0.7634, 0.5], ["O", "4h", 0.1505, 0.9566, 0.5]]}}, "values": {"formation_energy_eV_per_atom": -2.636, "energy_above_hull_meV_per_atom": 0, "band_gap_eV": 2.02, "gap_is_direct": true, "least_direct_gap_eV": 2.02, "density_g_per_cm3": 3.78, "volume_Å3_per_atom": 9.53, "magnetic_order": "antiferromagnetic", "kind_of_order_is_decided_in_this_method": true, "net_moment_μB_per_formula_unit": 0.0, "dimensions_of_bonding": 3, "is_polar": false, "nearest_neighbours_Å": {"B–O": 1.37, "Fe–O": 1.97, "Mg–O": 1.97}, "neighbours": {"Mg1, Mg2 and Mg3": "6 O at 1.97 to 2.13 Å [MgO₆ octahedron, angles 83 to 97°]", "Fe": "6 O at 1.97 to 2.13 Å [FeO₆ octahedron, angles 83 to 100°]", "B": "3 O (1 at 1.37 and 2 at 1.39 Å)", "O1": "2 Fe at 1.97 Å and 2 Mg at 1.97 and 2.02 Å", "O2": "3 Mg (1 at 2.06 and 2 at 2.08 Å) and 2 Fe at 2.07 Å", "O3": "1 B at 1.37 Å and 3 Mg at 2.11 Å", "O4 and O5": "1 B at 1.39 Å, 1 Fe at 2.09 to 2.13 Å and 2 Mg at 2.11 to 2.13 Å"}, "shortest_distances_of_other_pairs_Å": {"Mg–Fe": 2.81, "Mg–Mg": 3.01, "Fe–Fe": 3.01}, "lowest_mixture_of_other_formulas": [{"formula": "Mg3(BO3)2", "space_group": "Pnnm", "share_of_atoms": 0.611, "formation_energy_eV_per_atom": -2.965, "structure_is_from": "the Materials Project"}, {"formula": "MgFe2O4", "space_group": "P4_122", "share_of_atoms": 0.389, "formation_energy_eV_per_atom": -2.111, "structure_is_from": "the Materials Project"}], "energy_above_that_mixture_meV_per_atom": -4}, "measured": ["Measured: density 3.8 g/cm³ (ludwigite, specific gravity)."], "notes_on_the_results": {"notes": ["Through its 6 O, Mg1 shares edges with 2 Mg and 4 Fe, and corners with 2 Mg (Mg–O–Mg 121°) and 4 B. Through its 6 O, Mg2 shares edges with 6 Mg and 2 Fe, and corners with 4 Fe and 2 B. Through its 6 O, Mg3 shares edges with 4 Mg and 2 Fe, and corners with 1 Mg (Mg–O–Mg 121°), 2 Fe and 4 B. Through its 6 O, Fe shares edges with 5 Mg and 2 Fe, and corners with 4 Mg and 2 B. Through its 3 O, B shares corners with 7 Mg and 2 Fe.", "Occupations of the d shells' natural orbitals, out of 1 for each spin, with U = 2.5 eV on Fe: Fe, majority 1.00 × 3, 0.99 × 2 and minority 0.29, 0.24, 0.09, 0.08, 0.07.", "The band gap is direct, at Γ."]}, "run_times": {"relaxation_and_ground_state": ["The learned potential PET-OMat, first guess at the structure, which DFT may not use (36 atoms): 13 s on 4 vCPUs (AMD EPYC).", "r²SCAN+U single point, 2 runs (spin-polarised): 12 s (72 atoms, 16 k-points, light settings) and 26 s (36 atoms, 28 k-points) on 16 vCPUs.", "r²SCAN+U single point, 8 runs (spin-polarised): from 30 s (36 atoms, 32 k-points, light settings) to 4.7 min (36 atoms, 120 k-points) on 4 vCPUs, summing to 19 min.", "r²SCAN+U relaxation (36 atoms, 28 k-points, spin-polarised, 5 steps): 14 s on 16 vCPUs (AMD EPYC).", "r²SCAN+U single point, 4 runs (36 atoms, 28 k-points, light settings): from 17 s to 38 s (spin-polarised) on 4 vCPUs (AMD EPYC), summing to 2.0 min.", "r²SCAN+U single point, 11 runs (spin-polarised): from 11 s (36 atoms, 28 k-points, light settings) to 32 s (72 atoms, 60 k-points) on 16 vCPUs (AMD EPYC), summing to 3.4 min.", "r²SCAN+U relaxation, 2 runs (72 atoms, 16 k-points, spin-polarised, 5 steps): 41 to 45 s each on 16 vCPUs (AMD EPYC).", "r²SCAN+U single point with band energies, 2 runs (36 atoms, 120 k-points, spin-polarised): 26 s (bands at 4 k-points) and 42 s (bands at 64 k-points) on 16 vCPUs (AMD EPYC).", "Together these used 3.2 vCPU-hours."]}}